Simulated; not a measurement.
{"formula": "Cs2OsF6", "space_group": "P-3m1", "property": "magnetic ground state among collinear orders", "method": {"name": "r²SCAN", "program": "dft", "known_error": "On insulators without a U in our tests, it told rightly whether a magnet has a net moment or is an antiferromagnet in 124 of 135, missed measured ordered moments by 0.4 μB on average, and gave an order to 9 of 22 that really have none. Its competing phases and elements may have used any of our builds. Put on one zero, their energies agreed within 0.13 meV per atom in nine of ten, but about one magnetic run in fifty ended in another state."}, "notes": ["The moments are spins alone, and a site's is that within a sphere whose radius is about 0.4 of its atom's shortest bond. That holds only a third to three quarters of a 4d or 5d ion's spin.", "The values with spin–orbit coupling rest on a further run, with no atom moved and the spins started along c. All the others leave it out.", "The magnetic orders were compared without spin–orbit coupling, which is strong on Os, and can change which is lowest."], "caution": "Some of these results are doubtful; see the notes after them.", "structure": {"cell": {"a": 6.263, "c": 4.978}, "sites": [["Cs", "2d", "1/3", "2/3", 0.2943], ["Os", "1a", 0, 0, 0], ["F", "6i", 0.1505, 0.8495, 0.7841]], "relaxed_in": "r²SCAN", "starting_structure": "a calculated one, made by putting other elements into a structure from the Materials Project or the Crystallography Open Database and relaxing it with the learned potential PET-OMat"}, "values": {"magnetic_order": "antiferromagnetic", "kind_of_order_is_decided_in_this_method": false, "net_moment_μB_per_formula_unit": 0.0, "site_moments_μB": {"Os": [1.0, -1.0], "F": [0.1, -0.1, 0.04, -0.04]}, "with_spin_orbit": {"sizes_of_spin_moments_μB": {"Os": 0.93}}, "without_it_on_the_same_k_points": {"sizes_of_spin_moments_μB": {"Os": 1.0}}, "list_of_orders_from_another_structure_or_filling": [{"order": "the ground state's order (spins opposed in half of the Os–Os pairs at 4.99 Å and 2/3 at 6.25 Å)", "energy_meV_per_magnetic_atom": -142}, {"order": "spins opposed in all of the Os–Os pairs at 4.99 Å and 2/3 at 6.25 Å", "energy_meV_per_magnetic_atom": -141}, {"order": "spins opposed in none of the Os–Os pairs at 4.99 Å and 2/3 at 6.25 Å", "energy_meV_per_magnetic_atom": -133}, {"order": "parallel spins", "energy_meV_per_magnetic_atom": 0}]}, "ground_state": {"method": "r²SCAN", "program": "dft", "energy_above_hull_meV_per_atom": 0}, "notes_on_the_results": {"notes": ["By their coarse meshes of k-points, the list's energies can be several meV off.", "The magnetic order is undecided, since the lowest states are too close to rank with confidence. One of them has a net moment of 2.0 μB per formula unit, and the values are for another. Spins are opposed in half of the Os–Os pairs at 4.98 Å and in 2/3 at 6.26 Å.", "This is the lowest state found from eight collinear starts. The list's distances and energies, per Os, are from rougher runs with fewer k-points, on the structure to which parallel spins first relaxed. With the two compared states relaxed and with the full k-points, this state lies 0.3 meV per Os below parallel spins. The list leaves out further states, from +1.7 up. In the list, the state at 0 is a metal.", "Parallel spins gain 176 meV per Os on leaving the crystal's symmetry, under which the electrons share a degenerate level's orbitals equally. That comes from filling some of those orbitals rather than others, together with the distortion, and mostly from the filling if the atoms hardly move. The comparison of the orders allows for it.", "In its magnetic order, a distortion strains the crystal by up to 1.7% and shifts atoms by up to 0.10 Å, which is averaged out in the structure that is given. Before that averaging, Os has 6 F (2 at 1.92 and 4 at 1.98 Å).", "The list is from before parallel spins gained 176 meV per Os, so its differences hold much of that gain, and aren't couplings of the spins.", "Without a U, the gap in r²SCAN of a compound with moments on an open d shell can be several times too narrow.", "By the formula's charges, its Os has four 5d electrons, and in an octahedron spin–orbit coupling usually leaves such an ion with no moment (J = 0). So the real crystal may well have no moments on Os, and no order of them. In our tests K₂OsBr₆ and Ba₂YIrO₆ kept their moments even with the coupling, though both are really non-magnetic (Warzanowski et al., doi:10.1103/PhysRevB.108.125120, 2023; and Hammerath et al., arXiv:1707.06027, 2017)."]}}